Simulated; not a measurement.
{"formula": "GaAlN2", "space_group": "P-4m2", "property": "point defect", "of": {"defect": "N on Al's site"}, "method": {"name": "HSE06 supercell at one k-point, with the atoms held where r²SCAN left them after a search in PBEsol, and corrected for its size", "program": "VASP 6.6.1, with our DFT code for the band gap and the permittivities, and pydefect 0.10.1 for the correction"}, "notes": ["Charges from +2 to −2 were calculated, in a supercell of 72 atoms whose images lie 9.9 Å apart. There, at one mean-value k-point, away from Γ, VASP relaxed 18 defect structures with PBEsol, and then, with r²SCAN, the best at each charge that the defect held. A relaxation stops, often at its first step in the second functional, once it is predicted to gain under 4 meV more in the first or 8 meV in the second, and that gain is counted. One that runs out of steps may have up to 50 meV left. The size correction (after Kumagai and Oba) uses a static permittivity of 8.8 to 8.9 by axis.", "Only the nearest neighbours are listed, so longer bonds may be left out.", "The remaining notes are on the crystal's structure and ground state.", "The gap in r²SCAN is typically 20 to 30% too narrow, by our tests."], "caution": "Some of these results are doubtful; see the notes after them.", "values": {"host_band_gap_eV": 4.17, "stable_charges": [2, 1, 0, -1, -2], "transition_levels": [{"charges": "+2/+1", "above_valence_band_eV": 1.16, "below_conduction_band_eV": 3.01}, {"charges": "+1/0", "above_valence_band_eV": 2.21, "below_conduction_band_eV": 1.96}, {"charges": "0/-1", "above_valence_band_eV": 2.62, "below_conduction_band_eV": 1.55}, {"charges": "-1/-2", "above_valence_band_eV": 3.96, "below_conduction_band_eV": 0.21}]}, "structure": {"cell": {"a": 3.139, "c": 4.423}, "sites": [["Ga", "1a", 0, 0, 0], ["Al", "1c", 0.5, 0.5, 0.5], ["N", "2g", 0, 0.5, 0.2609]], "relaxed_in": "r²SCAN", "starting_structure": "a calculated one from the Open Quantum Materials Database"}, "ground_state": {"method": "r²SCAN", "program": "our DFT code", "energy_above_hull_meV_per_atom": 16, "magnetic_order": "none"}, "notes_on_the_results": {"notes": ["VASP then ran HSE06 on five of the defect's structures and on the perfect cell, with the atoms held. Those are the states that were stable in r²SCAN or might become so, and the hybrid hasn't tested any other charge. The valence-band top is the perfect cell's highest level, moved by r²SCAN's step from its k-point to the true top, and the gap of 4.2 eV is HSE06's by our DFT code.", "As the Fermi level rises through the gap, the defect's charge goes from +2 to +1, then 0, then −1, then −2. (+2/+1) lies 1.16 eV above the valence-band top and 3.01 eV below the conduction-band bottom. (+1/0) lies 2.21 eV above the valence-band top and 1.96 eV below the conduction-band bottom. (0/−1) lies 2.62 eV above the valence-band top and 1.55 eV below the conduction-band bottom. (−1/−2) lies 3.96 eV above the valence-band top and 0.21 eV below the conduction-band bottom.", "Counting from the valence-band top, the study from r²SCAN's energies, in the same gap, has (+2/+1) at 1.06 eV; (+1/0) at 2.30 eV; (0/−1) at 2.52 eV; (−1/−2) at 4.03 eV.", "At a charge of +2, it has 4 N at 1.56 Å, where Al had 4 N at 1.89 Å. At a charge of +1, with one unpaired electron and 82% of the atoms' spin on two N, it has 3 N at 1.50 Å, where Al had 4 N at 1.89 Å (of which 1 N is now 2.39 Å away), and lies 0.3 Å off the site. At a charge of 0, it has 3 N at 1.54 Å, where Al had 4 N at 1.89 Å (of which 1 N is now 2.98 Å away), and lies 0.9 Å off the site. At a charge of −1, with one unpaired electron and 65% of the atoms' spin on one N, it has 2 N at 1.48 Å, where Al had 4 N at 1.89 Å (of which 2 N are now 2.42 to 3.05 Å away), and lies 1.0 Å off the site. At a charge of −2, it has 2 N at 1.56 Å, where Al had 4 N at 1.89 Å (of which 2 N are now 2.56 to 3.02 Å away), and lies 1.0 Å off the site.", "That near the conduction-band bottom, and at so high a charge, (−1/−2) may not lie in the gap at all, given the error of the correction for the cell's size.", "HSE06 often makes so wide a gap too narrow, by a few tenths of an eV or, in the widest, by over 2 eV, so levels may lie further from one edge or both than is given, and one just inside the true gap may be missed.", "The remaining notes are on the crystal's structure and ground state.", "Another structure of this formula, one from the Materials Project in space group P3m1, lies 8 meV per atom below the crystal."], "on_the_method": {"known_error": "This sort of defect wasn't checked systematically, but donors' levels deeper than 0.1 eV were 0.3 eV from measured ones on average, and anion vacancies' 0.5 eV."}}, "run_times": {"this_property": ["Our DFT code, r²SCAN single point (4 atoms, 192 k-points): 4 s on 4 vCPUs (Intel Xeon).", "Our DFT code, HSE06 single point with band energies (4 atoms, 108 k-points, bands at 1 k-point): 6 s on 16 vCPUs (Intel Xeon).", "Our DFT code, r²SCAN single point with band energies (4 atoms, 567 k-points, bands at 4 k-points): 5 s on 4 vCPUs (Intel Xeon).", "Our DFT code, r²SCAN DFPT Γ-point phonons, permittivity and Born charges with their ground state (4 atoms, 192 k-points, further k-points of its own for the field's response): 11 s on 4 vCPUs (AMD EPYC).", "pydefect, finite-size charge corrections, 22 runs: 2 to 3 s each on 4 vCPUs (AMD EPYC), summing to 45 s.", "Its runs, timed or not, include those on the perfect crystal, and the semilocal search for the defect's structures."]}}